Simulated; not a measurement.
{"formula": "SrZnO2", "space_group": "Pnma", "property": "point defect", "of": {"defect": "Al on Zn's site"}, "method": {"name": "r²SCAN supercell at one k-point, searched from several starting structures in PBEsol, relaxed in VASP, given its energies by single points in our DFT code, corrected for its size, and set against HSE06's band edges, with VASP's changes of energy in a larger supercell of 192 atoms", "program": "VASP 6.6.1 for the supercells' structures, with our DFT code for their energies, our DFT code for the band edges and the permittivity, and pydefect 0.10.1 for the correction", "known_error": "Twenty donors' levels were 0.15 eV from measured ones on average, but the seven deeper than 0.1 eV were 0.4 off and the worst 1.4; formation energies were 0.5 eV off for Schottky and Frenkel pairs, nearly all in halides, and a like calculation of neutral oxygen vacancies was 0.8 eV off; those tests had no larger supercell. All those tests but the oxygen vacancies' had VASP's energies for the supercells, and not our DFT code's. The cells weren't relaxed again in our DFT code, which would usually change the energies only slightly."}, "notes": ["Charges from +1 to −1 were calculated, in a supercell of 96 atoms whose images lie 11.6 Å apart. There, at one mean-value k-point, away from Γ, VASP relaxed twelve defect structures with PBEsol, and then, with r²SCAN, the best at each charge that the defect held. A relaxation stops, often at its first step in the second functional, once it is predicted to gain under 4 meV more in the first or 8 meV in the second, and that gain is counted. One that runs out of steps may have up to 50 meV left. The size correction (after Kumagai and Oba) uses a static permittivity of 12.0 to 15.2 by axis.", "The remaining notes are on the crystal's structure and ground state.", "The gap in r²SCAN is typically 20 to 30% too narrow, by our tests."], "caution": "Some of these results are doubtful; see the notes after them.", "structure": {"cell": {"a": 5.818, "b": 3.337, "c": 11.331}, "sites": [["Sr", "4c", 0.1924, 0.25, 0.131], ["Zn", "4c", 0.2934, 0.25, 0.8688], ["O", "4c", 0.0489, 0.25, 0.7418], ["O", "4c", 0.2619, 0.25, 0.4585]], "relaxed_in": "r²SCAN", "starting_structure": "a measured one from the Crystallography Open Database"}, "values": {"host_band_gap_eV": 3.85, "stable_charges": [1, 0], "further_charges_may_be_stable": true, "transition_levels": [{"charges": "+1/0", "above_valence_band_eV": 3.82, "below_conduction_band_eV": 0.03, "kind": "shallow donor"}], "formation_energy_with_fermi_level_at_valence_band_top_eV": {"+1": -2.24, "0": 1.58}, "formation_energy_with_fermi_level_in_mid_gap_eV": -0.32, "growth_for_these_energies": {"favours_the_defect": "most", "chemical_potentials_from_elements_at_0_K_eV": {"Al": -3.77, "Zn": -0.03}, "in_equilibrium_with": ["solid Sr₄Zn₅₁ from the Materials Project", "solid Sr₁₀Al₆O₁₉ from the Materials Project", "solid Sr₃ZnAl₄O₁₀ (structure by analogy)"]}}, "ground_state": {"method": "r²SCAN", "program": "our DFT code", "energy_above_hull_meV_per_atom": 0, "magnetic_order": "none"}, "notes_on_the_results": {"notes": ["Aligned by the mean electrostatic potential, HSE06's valence-band top lies 0.82 eV below r²SCAN's, and its conduction-band bottom 0.24 eV above r²SCAN's, whose gap is 2.78 eV with the supercell's settings. Unless it is said below, a deep level stays put while those edges move, so its depth changes by that edge's shift.", "The formation energies and levels are from single points in our DFT code with r²SCAN, at the same k-point, on the structures that VASP relaxed: the perfect cell's and the defect's at a charge of +1. The elements' energies are our DFT code's too, as the chemical potentials are. The structures, the spins, the orbitals that decide which states count, the band masses and the changes in the larger supercell are VASP's. So are r²SCAN's own gap and band edges above.", "With r²SCAN, VASP also relaxed the states that are stable or nearly so in a larger supercell, of 192 atoms whose images lie 15.1 Å apart, and corrected them likewise. That changed their energies by −0.01 eV at +1. The results include those changes, while the structures and any other state's energy are the first cell's. Counting from the valence-band top, the first cell alone gave (+1/0) shallow, about 0.027 eV from the conduction-band bottom by a hydrogen-like model.", "The level (+1/0) is shallow: no deeper state of its electron was found by a search that began in PBEsol, and a hydrogen-like model with a calculated band mass of 0.34 free-electron masses binds it by roughly 0.027 eV.", "At a charge of +1, it has 4 O at 1.77 to 1.79 Å, where Zn had 4 O at 1.94 to 2.02 Å.", "At a charge of −1 the extra electrons spread widely from each of the search's usual starting structures that settled in PBEsol, whose conduction band lies too low. So four distorted starting structures were relaxed again at a k-point where that band lies 0.54 eV higher. None gave a settled structure with those electrons localised in the gap. A DX centre isn't ruled out.", "O₂ is taken as no richer than at 1000 K and 1 bar, and all else is at 0 K. With the Fermi level less than 2.24 eV above the valence-band top its energy is below zero, so it would form until it had pushed the Fermi level back.", "Only the nearest neighbours are listed, so longer bonds may be left out. HSE06 often makes so wide a gap too narrow, by a few tenths of an eV or, in the widest, by over 2 eV, so levels may lie further from one edge or both than is given, and one just inside the true gap may be missed. The edges' error also passes into the formation energies of charged states, and of those with a shallow or localised carrier.", "The remaining notes are on the crystal's structure and ground state.", "Learned potentials relaxed some other structures of this formula and put them higher, and DFT didn't calculate them, so one may still be lower."]}, "run_times": {"this_property": ["Our DFT code, r²SCAN single point (16 atoms, 40 k-points): 11 s on 4 vCPUs (Intel Xeon 6975P-C).", "Our DFT code, HSE06 single point with band energies (16 atoms, 40 k-points, bands at 3 k-points): 47 s on 16 vCPUs (AMD EPYC 9R45).", "Our DFT code, r²SCAN single point with band energies (16 atoms, 135 k-points, bands at 4 k-points): 17 s on 4 vCPUs (Intel Xeon 6975P-C).", "Our DFT code, r²SCAN DFPT Γ-point phonons, permittivity and Born charges with their ground state (16 atoms, 64 k-points, further k-points of its own for the field's response): 5 s on one H100 GPU.", "pydefect, finite-size charge corrections, 12 runs: 2 to 3 s each on 4 vCPUs, summing to 25 s.", "Our DFT code, r²SCAN single point, 2 runs (96 atoms, 1 k-point): 28 s and 52 s (charged cell) on 4 vCPUs (Intel Xeon).", "Its runs, timed or not, include those on the perfect crystal, and any on an element, but not those behind its hull of competing phases."]}}